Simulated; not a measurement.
{"formula": "CeRh2Si2", "space_group": "I4/mmm", "property": "Bader charges", "method": {"name": "r²SCAN, with Bader's analysis of the density", "program": "our DFT code", "known_error": "In our tests on over 100 crystals, our DFT code's and VASP's mean charges of an element differed by 0.01 e in the median, and by about 0.3 e at most, in perchlorates, where our DFT code's match a calculation with all the electrons."}, "notes": ["A Bader charge is not an oxidation state: in a salt it's usually smaller, and in an alloy it also counts how the atoms share the space.", "Our own script averages the atoms' charges, and gives any maximum of the density on a bond between two like atoms of a non-metal or metalloid to those atoms.", "Electrons between the atoms, as in an electride, count as an atom's unless the density has a maximum there.", "The remaining notes are on the crystal's structure and ground state.", "r²SCAN leaves the 4f electron of trivalent Ce at the Fermi level, which can make an insulator a metal. A partly filled 4f shell has several states in r²SCAN, and a calculation can end in one that is up to 0.1 eV per atom above the lowest.", "r²SCAN can give a metal moments that are too large, or that the real one lacks, and can choose the wrong order."], "caution": "The crystal's structure or ground state is in some doubt; see the notes after the results.", "structure": {"cell": {"a": 4.091, "c": 10.087}, "sites": [["Ce", "2a", 0, 0, 0], ["Rh", "4d", 0, 0.5, 0.25], ["Si", "4e", 0, 0, 0.3758]], "relaxed_in": "r²SCAN", "starting_structure": "a calculated one from the Materials Project"}, "values": {"mean_charges_e": {"Ce": 1.56, "Rh": -0.96, "Si": 0.17}, "mean_basin_volumes_Å3": {"Ce": 19.0, "Rh": 18.5, "Si": 14.2}}, "ground_state": {"method": "r²SCAN", "program": "our DFT code", "energy_above_hull_meV_per_atom": 0, "magnetic_order": "antiferromagnetic"}, "notes_on_the_results": {"notes": ["The remaining notes are on the crystal's structure and ground state.", "Learned potentials relaxed some other structures of this formula and put them higher, and DFT didn't calculate them, so one may still be lower."]}, "run_times": {"this_property": ["Our DFT code, r²SCAN single point with Bader charges (10 atoms, 576 k-points, spin-polarised): 75 s on 16 vCPUs (AMD EPYC)."]}}